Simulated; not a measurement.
{"material": "amorphous Si₃₇Se₆₃", "family": "selector and phase-change alloys", "design": {"base": "Se", "second": "Si", "second_percent": 37, "third": null, "third_percent": 0, "fourth": null, "fourth_percent": 0}, "nominal_atomic_percent": {"Se": 63.0, "Si": 37.0}, "method": "One cell of this glass, which learned potentials quenched from the melt and DFT then relaxed. One cell's values scatter about the glass's. The melts were cooled under a load, which was chosen to bring six trial glasses near their measured densities. So fast a quench leaves more disorder than a real glass has, and the composition may really crystallise or unmix. VASP then calculated the cells in r²SCAN+rVV10 at one k-point, without spin. A cell counts as relaxed if no force is over 0.15 eV/Å. A learned potential proposes how the ions follow a strain or a field, and directions in which it slides are pinned. That can leave one cell's modulus a fifth too high. The moduli are Voigt's averages, an upper bound. Neighbours are counted within 0.4 Å of the sum of their covalent radii but not across four-membered rings, and their means are over the atoms. The mean bond length averages each kind of bond's median. The formation energy is from the elements' crystals and molecules, whose runs had their own cutoff and k-meshes, with no correction. The electrons' responses are plain r²SCAN's. The spectrum is of independent electrons on a finer mesh, with the empty bands raised by HSE06's shift. Tauc's line is fitted where α is 100,000 to 400,000 per cm. The index is at 1550 nm, from that spectrum alone. The index leaves out the defects' absorption, below the Tauc gap or under 0.25 eV in r²SCAN. A nearly gapless cell's index can be a fifth from the others'.", "check_against_measurements": {"summary": "Against measurements on chalcogenide films and glasses, this method's mean error, and its root-mean-square error in a change, were: density 3% low and 4% (32 cases, and 1 with no value); Young's modulus 14% low and 20% (32 cases); index 7% high and 11% (18 cases); dielectric constant κ 4% high and 24% (8 cases, and 2 with no value); Tauc gap 22% low and 29% (27 cases). Over amorphous materials of all sorts, they were 1% high and 2% for 50 bond lengths, and 1% high and 13% for 53 coordination numbers. Between like materials the Tauc gap did no better than predicting no change. There were too few cases to judge dielectric constant κ. No formation energy or thermal conductivity was compared.", "properties": {"density": {"bar": "met", "least_change_taken_as_resolved": "10%"}, "Young's modulus": {"bar": "missed, with an error in a change of 20%, against a bar of 13% and 44% for predicting no change", "least_change_taken_as_resolved": "22%"}, "refractive index": {"bar": "missed, with an error in a change of 11%, against a bar of 3.5% and 22% for predicting no change", "least_change_taken_as_resolved": "13%"}, "mean bond length": {"bar": "missed, with an error in a change of 2.7% among films, against a bar of 2% and 22% for predicting no change", "least_change_taken_as_resolved": "4%"}, "mean coordination number": {"bar": "missed, with an error in a change of 13% (15% among films), against a bar of 10% and 69% for predicting no change", "least_change_taken_as_resolved": "17%"}}, "failed": {"Tauc gap, between like materials": "an error in a change of 29%, against a bar of 9% and 24% for predicting no change"}}, "atoms_in_the_cell": {"Se": 63, "Si": 37}, "density_g_per_cm3": 3.355, "youngs_modulus_gpa": 20.082, "mean_coordination": 2.74, "mean_bond_length_angstrom": 2.296, "formation_energy_ev_per_atom": -0.361, "bulk_modulus_gpa": 13.804, "shear_modulus_gpa": 7.985, "failures": [], "structure_from_the_learned_potential": {"cubic_cell_side_angstrom": 14.36, "positions_angstrom": {"Se": [[2.277, 8.635, 0.707], [13.884, 10.912, 5.147], [11.002, 1.522, 13.806], [7.084, 8.358, 6.178], [6.14, 8.485, 2.475], [2.75, 1.098, 3.275], [13.356, 8.977, 13.025], [9.092, 12.433, 2.816], [6.256, 5.063, 9.496], [2.977, 3.402, 5.991], [6.543, 4.95, 4.157], [5.733, 13.872, 12.853], [8.061, 1.399, 0.991], [1.419, 11.696, 14.316], [9.216, 5.69, 6.967], [0.119, 2.854, 0.199], [1.499, 5.861, 12.987], [1.549, 11.655, 7.75], [0.666, 8.424, 7.359], [4.286, 13.831, 7.307], [1.98, 0.398, 12.767], [4.263, 2.284, 10.573], [14.079, 6.184, 1.939], [12.643, 6.149, 5.486], [8.173, 11.464, 8.205], [4.726, 9.934, 8.127], [7.748, 5.695, 0.62], [10.154, 4.677, 10.285], [8.399, 7.926, 9.547], [7.978, 1.221, 4.816], [2.612, 5.524, 8.82], [10.813, 9.213, 6.71], [9.593, 9.078, 0.836], [5.656, 13.635, 2.309], [10.981, 2.71, 6.282], [7.599, 3.001, 12.371], [3.958, 7.444, 5.161], [8.636, 12.382, 13.638], [12.082, 5.155, 13.421], [3.625, 5.472, 1.888], [2.126, 8.599, 10.742], [3.764, 12.279, 10.716], [9.569, 7.214, 3.676], [11.358, 0.767, 3.075], [14.038, 3.484, 7.709], [10.624, 13.593, 10.569], [14.213, 13.482, 2.415], [1.295, 0.675, 9.32], [12.973, 2.261, 11.035], [6.808, 8.926, 13.105], [14.355, 12.006, 10.859], [2.964, 11.872, 4.154], [10.921, 13.013, 6.248], [10.194, 10.102, 11.532], [13.56, 6.609, 10.228], [10.064, 3.906, 2.726], [12.275, 12.439, 13.836], [14.076, 3.172, 3.921], [12.887, 9.912, 1.819], [6.19, 11.72, 5.024], [7.884, 1.745, 9.11], [0.559, 0.177, 5.861], [4.495, 2.346, 0.116]], "Si": [[7.944, 8.77, 3.975], [10.014, 2.186, 4.28], [14.031, 11.205, 12.964], [8.777, 10.143, 13.306], [7.638, 7.956, 0.62], [14.18, 5.107, 14.301], [4.977, 6.451, 3.395], [1.559, 13.608, 3.867], [1.496, 2.159, 4.845], [1.347, 10.208, 3.889], [7.68, 0.147, 2.819], [9.204, 2.653, 10.762], [6.525, 10.556, 6.945], [8.359, 5.434, 2.834], [0.518, 6.678, 5.876], [1.843, 6.956, 2.146], [12.914, 3.899, 5.787], [2.013, 13.857, 7.558], [12.664, 2.945, 13.187], [0.829, 10.165, 1.596], [9.084, 7.878, 7.412], [5.967, 0.639, 0.442], [8.437, 5.641, 9.16], [11.077, 13.03, 3.952], [6.438, 2.955, 10.418], [8.298, 11.028, 4.482], [4.147, 1.133, 12.555], [10.951, 1.299, 11.526], [0.428, 7.595, 11.888], [1.785, 13.437, 10.928], [9.607, 11.158, 6.442], [12.944, 11.717, 3.25], [3.675, 11.935, 8.486], [10.561, 12.206, 12.366], [1.443, 4.794, 7.029], [1.136, 7.227, 9.218], [1.826, 7.853, 4.276]]}}, "structure_relaxed_by_dft": {"cubic_cell_side_angstrom": 14.385, "positions_angstrom": {"Se": [[2.133, 8.352, 0.88], [14.036, 11.04, 5.242], [10.715, 1.395, 13.788], [7.033, 8.388, 6.114], [6.534, 9.074, 2.22], [3.014, 1.172, 3.459], [13.337, 9.002, 13.151], [9.749, 11.757, 2.754], [6.258, 4.913, 9.134], [3.039, 3.453, 6.184], [6.363, 5.045, 4.042], [5.776, 14.18, 12.939], [7.685, 2.048, 1.141], [1.574, 11.537, 14.372], [9.21, 5.686, 6.731], [14.164, 2.806, 0.384], [1.208, 5.717, 13.199], [1.643, 11.703, 7.793], [0.621, 8.479, 7.575], [4.286, 13.966, 7.315], [1.97, 0.344, 12.804], [4.167, 2.362, 10.533], [13.585, 6.282, 1.994], [12.703, 6.2, 5.646], [8.268, 11.401, 8.202], [4.822, 10.073, 8.019], [7.755, 5.768, 0.625], [10.177, 4.417, 9.933], [8.474, 7.769, 9.452], [7.933, 1.545, 4.924], [2.6, 5.587, 8.978], [10.882, 9.147, 6.741], [9.972, 8.847, 0.486], [5.561, 13.906, 2.244], [11.072, 2.721, 6.338], [7.552, 3.198, 12.244], [3.982, 7.454, 4.803], [8.778, 12.276, 13.543], [11.783, 5.06, 13.492], [2.74, 4.906, 2.379], [2.116, 8.474, 11.033], [3.888, 12.38, 10.728], [9.559, 7.233, 3.613], [11.305, 0.81, 3.123], [14.107, 3.553, 7.833], [10.718, 13.578, 10.486], [0.139, 13.591, 2.427], [1.213, 0.628, 9.387], [12.886, 2.248, 11.167], [7.028, 8.889, 13.003], [0.169, 11.821, 10.889], [3.107, 11.82, 4.238], [11.052, 13.013, 6.252], [10.4, 10.12, 11.338], [13.503, 6.63, 10.356], [10.095, 4.02, 2.843], [12.401, 12.458, 13.793], [14.194, 3.28, 4.037], [12.968, 10.091, 1.947], [6.479, 11.864, 4.908], [7.722, 1.47, 9.19], [0.649, 0.217, 5.842], [4.199, 2.568, 0.013]], "Si": [[8.005, 8.822, 3.918], [9.935, 2.275, 4.366], [14.158, 11.162, 13.036], [9.011, 10.023, 13.161], [7.846, 8.037, 0.596], [13.835, 5.066, 0.105], [4.73, 6.388, 2.673], [1.815, 13.666, 3.921], [1.612, 2.246, 4.918], [1.419, 10.221, 3.974], [7.86, 0.245, 2.723], [9.098, 2.535, 10.686], [6.636, 10.64, 6.812], [8.23, 5.43, 2.869], [0.54, 6.767, 6.041], [1.433, 6.731, 2.359], [12.969, 3.928, 5.896], [2.015, 13.919, 7.597], [12.411, 2.859, 13.324], [0.89, 10.091, 1.679], [9.058, 7.857, 7.274], [5.818, 0.985, 0.546], [8.46, 5.511, 8.913], [11.204, 13.073, 3.937], [6.368, 2.933, 10.324], [8.582, 10.978, 4.474], [4.095, 1.252, 12.56], [10.872, 1.231, 11.513], [0.327, 7.523, 12.084], [1.834, 13.42, 10.959], [9.763, 11.148, 6.466], [13.181, 11.925, 3.337], [3.784, 12.043, 8.49], [10.691, 12.181, 12.282], [1.488, 4.855, 7.152], [1.091, 7.247, 9.411], [1.803, 7.854, 4.365]]}}, "run_times": ["melt and quench on a learned NEP in LAMMPS, and an anneal on PET-MAD-S 1.6, 6 runs (100 atoms): 943 to 1,145 s each on 4 vCPUs (AMD EPYC).", "r²SCAN+rVV10 relaxation in VASP, 6 runs (100 atoms): 850 to 2,747 s each on 16 vCPUs (AMD EPYC, Intel Xeon).", "r²SCAN response to a field in VASP, 4 runs (100 atoms): 1,363 to 1,829 s each on 16 vCPUs (AMD EPYC, Intel Xeon).", "r²SCAN+rVV10 force constants in VASP, 4 runs (100 atoms): 411 to 628 s each on 16 vCPUs (AMD EPYC).", "r²SCAN+rVV10 elastic constants in VASP, 6 runs (100 atoms): 786 to 1,444 s each on 16 vCPUs (AMD EPYC, Intel Xeon).", "HSE06 levels in VASP, 4 runs (100 atoms): 146 to 192 s each on 16 vCPUs (AMD EPYC, Intel Xeon).", "r²SCAN optical spectrum in VASP, 4 runs (100 atoms): 382 to 732 s each on 16 vCPUs (AMD EPYC, Intel Xeon)."]}